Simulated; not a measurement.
{"formula": "BaSi2", "space_group": "Pnma", "property": "band gap", "method": {"name": "HSE06, without phonons or spin–orbit coupling, but for the values that name the coupling", "program": "dft", "known_error": "In our tests on 150 semiconductors to which it gave 1 to 4 eV, HSE06 missed the measured gap by 0.3 eV on average, and was up to about 1 eV too narrow in ionic ones."}, "notes": ["HSE06's band edges were sought on its k-mesh, at points where the ground state's bands lie at or near their edges, and where its own levels pointed to a narrower gap. So a place that symmetry doesn't fix is usually taken from those bands, and is only rough.", "Coordinates of k are in the reciprocal axes of the conventional cell."], "caution": "The crystal's structure or ground state is in some doubt; see the notes after the results.", "values": {"band_gap_eV": 1.28, "gap_type": "indirect", "valence_top_at": "near k = (0, 0.31, 0)", "conduction_bottom_at": "zone-boundary point k = (0, 0.5, 0.5)", "least_direct_gap_eV": 1.4, "least_direct_gap_at": "near k = (0, 0.4, 0)", "band_gap_with_spin_orbit_eV": 1.28}, "measured": ["Measured: band gap 1.3 eV (orthorhombic, BaSi2 type, 300 K, indirect; one of two listed values).", "Measured: band gap 1.3 eV (orthorhombic BaSi2 type, 300 K, indirect).", "Measured on BaSi2 (Pnma): smallest direct gap 1.39 eV (film, 500 nm, 295 K, direct absorption edge from photocurrent spectrum)."], "structure": {"cell": {"a": 9.021, "b": 6.762, "c": 11.601}, "sites": [["Ba", "4c", 0.0141, 0.25, 0.1923], ["Ba", "4c", 0.3418, 0.25, 0.9048], ["Si", "4c", 0.1981, 0.25, 0.4666], ["Si", "4c", 0.4141, 0.25, 0.5897], ["Si", "8d", 0.1947, 0.0734, 0.6445]], "relaxed_in": "r²SCAN", "starting_structure": "a measured one from the Crystallography Open Database"}, "ground_state": {"method": "r²SCAN", "program": "dft", "energy_above_hull_meV_per_atom": 0, "band_gap_eV": 1.03, "magnetic_order": "none"}, "notes_on_the_results": {"notes": ["Spin–orbit coupling doesn't change the gap in r²SCAN on this structure, and so is taken not to change HSE06's.", "The remaining notes are on the crystal's structure and ground state.", "The crystal's relaxation moved far from the starting structure."]}, "run_times": {"this_property": ["HSE06 single point with band energies (24 atoms, 18 k-points, bands at 2 k-points): 1.7 min on 32 vCPUs (AMD EPYC).", "r²SCAN+SOC single point with band energies (24 atoms, 18 k-points, with a search for the band edges): 28 min on 16 vCPUs (AMD EPYC).", "Together these used 8.4 vCPU-hours.", "Of these, the runs added for a study of the band edges with spin–orbit coupling used 7.5 vCPU-hours."]}}